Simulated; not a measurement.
{"formula": "CsSbO3", "space_group": "R-3", "property": "electric field gradients and quadrupole couplings", "method": {"name": "r²SCAN+rVV10", "program": "dft", "known_error": "In our tests on 74 crystals, 83 quadrupole couplings of various elements lay typically 10% from the measured ones, and within 25% four times in five, though small ones can be far off."}, "notes": ["The gradients are for atoms at rest. Vzz is the tensor's principal value of largest size. A coupling is the size of eQVzz/h, for the isotope's tabulated quadrupole moment Q (Stone, IAEA, INDC(NDS)-0833, 2021).", "Spin–orbit coupling is left out, which can move the gradients at and beside Sb. In our tests it moved some heavy elements' by next to nothing, and Bi's in Bi₂Se₃ by over half.", "The remaining notes are on the crystal's structure and ground state.", "The gap in r²SCAN+rVV10 is typically 20 to 30% too narrow, by our tests."], "caution": "The crystal's structure or ground state is in some doubt; see the notes after the results.", "structure": {"cell": {"a": 5.462, "c": 21.493}, "sites": [["Cs", "6c", 0, 0, 0.13], ["Sb", "6c", 0, 0, 0.3339], ["O", "18f", -0.0015, 0.4093, 0.0535]], "relaxed_in": "r²SCAN+rVV10", "starting_structure": "a calculated one, made by putting other elements into a structure from the Materials Project or the Crystallography Open Database and relaxing it with the learned potential PET-OMat"}, "values": {"sites": {"Cs": {"Vzz_1e21_V_per_m2": -5.72, "asymmetry": 0.0, "isotope": "133Cs", "quadrupole_coupling_size_MHz": 0.475, "highest_NQR_line_MHz": 0.102}, "Sb": {"Vzz_1e21_V_per_m2": 1.32, "asymmetry": 0.0, "Vzz_axis": "along c", "isotope": "121Sb", "quadrupole_coupling_size_MHz": 17.4, "highest_NQR_line_MHz": 5.21}, "O": {"Vzz_1e21_V_per_m2": 9.09, "asymmetry": 0.75, "isotope": "17O", "quadrupole_coupling_size_MHz": 5.63, "highest_NQR_line_MHz": 1.55}}}, "ground_state": {"method": "r²SCAN+rVV10", "program": "dft", "energy_above_hull_meV_per_atom": 0, "magnetic_order": "none"}, "notes_on_the_results": {"notes": ["By Löwdin's projections, Sb's p orbital along the axis of Vzz holds 0.58 electrons, and the two across it 0.59 each on average. These counts move charge from anions to cations, so they compare only between sites with like neighbours, and to about 0.03 electron. In our tests an imbalance of under 0.2 electron followed the gradient poorly.", "The remaining notes are on the crystal's structure and ground state.", "The crystal's relaxation moved far from the starting structure.", "The crystal's strongest bonds, judged by their lengths, formed layers before its relaxation, and now form a three-dimensional network."]}, "run_times": {"this_property": ["r²SCAN+rVV10 single point with electric field gradients (10 atoms, 196 k-points): 29 s on 4 vCPUs (Intel Xeon).", "r²SCAN+rVV10 single point (10 atoms, 196 k-points): 34 s on 4 vCPUs (Intel Xeon).", "Together these used 4.2 vCPU-minutes."]}}